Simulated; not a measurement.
{"formula": "MgMnF4", "space_group": "C2/c", "property": "magnetocrystalline anisotropy and orbital moments", "method": {"name": "r²SCAN with spin–orbit coupling, in the projected form, by second variation", "program": "dft", "known_error": "On insulators with first-row d³ or high-spin d⁵ ions in our tests, it missed the measured anisotropy by up to 0.35 meV per magnetic atom. On eight of those in the DFT code, second variation missed by up to 0.13 meV, which was half of that crystal's measured value, and gave the wrong sign for one with a tiny anisotropy. r²SCAN has no unique form for spins that can tilt. On 60 random magnets with small cells, in the DFT code but with older PAW data and coarser k-meshes, the spin–orbit part in its multicollinear form, which we trust less, differed from the projected form's by a median of 21%, and had the other sign for 6. In the projected form, second variation came within 10% of self-consistent runs for 56 of the 58 of those that had both."}, "notes": ["These values belong to the calculated collinear order, which may well not be the real one, and another order would have others.", "The anisotropy is for 0 K, and includes the dipolar energy.", "An element's sites are numbered as they come in the structure.", "The remaining notes are on the crystal's structure and ground state.", "In our tests on five chlorides and bromides, the gap in r²SCAN with a U was up to 1.5 eV too narrow. We have tested no fluoride, whose gap may be several eV too narrow.", "r²SCAN+U can choose the wrong magnetic order, or give one to a crystal that really has none."], "caution": "Some of these results are doubtful; see the notes after them.", "structure": {"cell": {"a": 6.903, "b": 10.793, "c": 4.961, "beta": 132.11}, "sites": [["Mg", "4e", 0, 0.0874, 0.25], ["Mn", "4e", 0, 0.6497, 0.25], ["F", "8f", 0.1708, 0.206, 0.1705], ["F", "8f", 0.2359, 0.039, 0.7742]], "relaxed_in": "r²SCAN+U (U = 1.7 eV on Mn)", "starting_structure": "a calculated one from the Alexandria database"}, "values": {"anisotropy_constant_MJ_per_m3": 0.14, "anisotropy_energy_meV_per_magnetic_atom": 0.06, "easy_axis": "[0.97 0 1]", "hard_axis": "b", "direction_is_clear_of_the_known_error": false}, "ground_state": {"method": "r²SCAN+U", "program": "dft", "energy_above_hull_meV_per_atom": 38, "magnetic_order": "antiferromagnetic", "kind_of_order_is_decided_in_this_method": false}, "notes_on_the_results": {"notes": ["In the calculated order, spins are parallel out to 3.36 Å, and opposed in all of the Mn–Mn pairs at 4.07 Å and in none at 4.96 Å. The real crystal's pattern can be another.", "Spin–orbit coupling is added to the collinear state by second variation. In r²SCAN the spin moments within atomic spheres are Mn ±4.27, F1 ±0.05 μB. This calculation leaves out the U, so its moments and gap differ from the ground state's. Without spin–orbit coupling, and on a rough k-mesh, the gap is about 3.8 eV.", "The easiest direction comes out as [0.97 0 1]. Spins along [−0.10 0 1] cost 0.060 meV per magnetic atom more, and along b, the hardest, 0.129. The barrier between the first two is K = 0.141 MJ/m³. In our tests on insulators semilocal functionals have missed by as much as this K, so which direction is easiest is in some doubt.", "In meV per magnetic atom, the energy along [−0.10 0 1] less that along [0.97 0 1] is made of +0.000 from spin–orbit coupling in second variation and +0.060 from the dipolar fields between the atoms (without a sample's shape). Half the change in each element's spin–orbit energy is Mg +0.000, Mn +0.005, F −0.004. That splits what two elements cause together equally between them, and would add up to the first part if second order were exact.", "Orbital moments projected on orthogonalised (Löwdin) atomic orbitals are all under 0.002 μB.", "The dipolar part is summed over the spin density of the run without spin–orbit coupling. It leaves out each atom's field on itself, taking an atom to be all the points that lie nearest to it. With touching spheres as the atoms, it would be +0.050 meV per magnetic atom, in place of +0.060.", "In its projected form, r²SCAN sees the spin density only along the direction that is being tested, so a tilt of the spins away from that direction has no exchange field.", "The finest k-mesh has 384 points, with a smearing of 0.05 eV. The directions are compared by their free energies at that smearing. The PAW data and the cutoff, of 627 eV, are the defaults of the DFT code.", "The remaining notes are on the crystal's structure and ground state.", "Another structure of this formula, one from Alexandria in space group P2_1/c, lies 31 meV per atom below the crystal.", "The magnetic order is undecided, since the lowest states are too close to rank with confidence.", "The gap depends on the order: in r²SCAN+U and on the same k-points, another state, with a net moment of 5.0 μB per formula unit, has a gap that is 0.34 eV narrower."]}, "run_times": {"this_property": ["r²SCAN single point (24 atoms, 48 k-points, spin-polarised): 16 s on 4 vCPUs (Intel Xeon).", "NumPy and SciPy, dipolar sum over the spin density: 9 s on 4 vCPUs (Intel Xeon).", "r²SCAN single point with force-theorem magnetic anisotropy, continued from the converged state, 2 runs (24 atoms, 48 k-points, spin-polarised): 80 s and 3.9 min (384-point k-mesh for the non-self-consistent bands) on 4 vCPUs (Intel Xeon).", "Together these used 23 vCPU-minutes."]}}